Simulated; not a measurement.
{"formula": "RbAuH2F8", "space_group": "C2/m", "property": "spin–orbit splittings at the band edges", "method": {"name": "r²SCAN with spin–orbit coupling", "program": "dft", "known_error": "In our tests on 11 semiconductors with no atom heavier than tellurium, r²SCAN's split-off energies were typically 5% under the measured ones (in Carrier and Wei, arXiv:cond-mat/0403409), while its gaps are usually too narrow, and its spin splittings have had only one test against measurement (Sakano et al., arXiv:1205.3005)."}, "notes": ["The bands, and so the gap, were made self-consistent with spin–orbit coupling, with no atom moved.", "The crystal has an inversion, which with time reversal keeps every level twofold, so no band's spins are split.", "Coordinates of k are in the reciprocal axes of the conventional cell.", "The remaining notes are on the crystal's structure and ground state.", "In our tests on compounds of Rh, Ir, Pd, Pt or Au with oxygen or a halogen, the gap in r²SCAN+rVV10 was typically 30 to 50% narrower than HSE06's, which may itself be too wide."], "caution": "The crystal's structure or ground state is in some doubt; see the notes after the results.", "values": {"r²SCAN_gap_without_the_coupling_eV": 2.7, "r²SCAN_gap_with_the_coupling_eV": 2.7, "valence_top_at": "near k = (1, 0, −0.48)", "conduction_bottom_at": "zone-boundary point k = (1, 0, 0)", "valence_spin_splitting_meV": 0, "valence_spin_splitting_coefficient_α_eV_Å": 0, "conduction_spin_splitting_meV": 0, "conduction_spin_splitting_coefficient_α_eV_Å": 0}, "structure": {"cell": {"a": 8.299, "b": 5.398, "c": 7.826, "beta": 102.18}, "sites": [["Rb", "2a", 0, 0, 0], ["Au", "2c", 0, 0, 0.5], ["H", "4i", 0.3123, 0, 0.7596], ["F", "4i", 0.2355, 0, 0.5436], ["F", "4i", 0.3262, 0, 0.8832], ["F", "8j", 0.0143, 0.2431, 0.6795]], "relaxed_in": "r²SCAN+rVV10", "starting_structure": "a calculated one from the Alexandria database"}, "ground_state": {"method": "r²SCAN+rVV10", "program": "dft", "energy_above_hull_meV_per_atom": 38, "magnetic_order": "none"}, "notes_on_the_results": {"notes": ["Without the coupling, the valence edge at the zone-boundary point k = (1, 0, −0.5) has three levels within 652 meV. With it, the second pair of levels there lies 490 meV lower than the first, and the third 835 meV lower. The closest fit to one threefold level has a split-off energy of 393 meV. That doesn't count as a value, since levels so far apart may be unrelated, and fit by chance.", "Without the coupling, the conduction edge isn't a threefold level that lies clear of the other bands, so it gets no split-off energy.", "The remaining notes are on the crystal's structure and ground state.", "The crystal's relaxation began in space group P-1 with 12 atoms in the primitive cell, and ended within 0.03 Å of the higher symmetry of space group C2/m.", "The crystal's strongest bonds, judged by their lengths, formed layers before its relaxation, and now form a three-dimensional network."]}, "run_times": {"this_property": ["r²SCAN single point (12 atoms, 60 k-points): 10 s on 4 vCPUs (Intel Xeon).", "r²SCAN single point (12 atoms, 256 k-points): 10 s on 16 vCPUs (Intel Xeon).", "r²SCAN single point with band energies (12 atoms, 60 k-points, bands at 229 k-points): 12 s on 16 vCPUs (Intel Xeon).", "r²SCAN single point with band energies, 2 runs (12 atoms, 60 k-points, bands at 45 k-points): 29 to 30 s each on 4 vCPUs (Intel Xeon).", "r²SCAN+SOC single point with band energies (12 atoms, 60 k-points, with a search for the band edges over many further k-points): 24 s on 16 vCPUs (Intel Xeon).", "Together these used 17 vCPU-minutes."]}}